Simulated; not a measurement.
{"reaction": "[Ru(CH₂N₅)(H₂O)₅]⁺ ⇌ [Ru(CH₂N₅)(OH)(H₂O)₄] + H⁺", "what": "Loss of a proton from Ru(II) with 1 × 5-aminotetrazolate, at a net charge of +1", "ligand": {"name": "5-aminotetrazolate", "as_a_neutral_molecule": "CH₃N₅", "SMILES_without_its_movable_protons,_and_with_its_donors_numbered": "Nc1[n-:1][n:2][n:3][n:4]1"}, "about": "An equilibrium in water at 25 °C and infinite dilution, of the sort that decides what wet etches, cleans and polishes dissolve and keep in solution. A complex here has one central atom, and is given in its lowest form found, with whatever number of bound waters that has. Ions and ligands are crossed to fill series, so many of these species would really precipitate, polymerise or react further, or form too slowly to be seen, and none of that is considered.", "series": ["Loss of a proton from M(II) with 1 × 5-aminotetrazolate, at a net charge of +1", "Loss of a proton from Ru(II) with 1 × L, at a net charge of +1", "Loss of a proton from Ru(II) with n × 5-aminotetrazolate, at a net charge of +2 − n", "Loss of a proton from Ru(II) with 1 × 5-aminotetrazolate, at a net charge of q"], "method": {"solvent": "There are two models of the water, both inside a continuum. The fuller one gives each solute 12 explicit outer waters, beyond any that are bound to its centre. The other has no outer waters. The continuum has no hydrogen bonds, and hydrates small or highly charged ions too weakly, so without outer waters a reaction that neutralises charge is often too favourable by many powers of ten.", "structures": "The learned potential OrbMol-v2, with a cheap continuum and corrections from DFT, searched the number of bound waters, the donors, the protons' places, the shape and the conformation. The lowest forms were then relaxed in B3LYP-D4 by PySCF, in C-PCM water with SMD's radii, with def2-SVP on H to F, def2-TZVP on heavier atoms (less the main groups' f functions), and diffuse functions on N, chalcogens and halogens. They were ranked by their free energy in ωB97M-V, the main method, less 8 kJ/mol for each bound water, which is our estimate of its gain from outer waters. The lowest was given outer waters, as were any close second and any likely form with one or two more bound waters, which may last only among outer ones. The lowest of those was then taken, by that method and the potential's vibrations, or by DFT's own where those were in doubt. It's used in every method. The model with no outer waters uses the form from which that cluster was begun, which needn't be its own lowest. Except under its clusters, a species is described below as it is with no outer waters.", "outer_waters": "The learned potential searched about 250 arrangements of the outer waters on that form, and B3LYP-D4 relaxed the whole of the likeliest cluster in which the solute keeps its protons and ligands. Its vibrations are from one-sided differences of DFT's forces, less the potential's estimate of their anharmonic error. A solute X has the chemical potential of X(H₂O)₁₂, less that of (H₂O)₁₂ at a twelfth of the liquid's concentration. One minimum so stands for the liquid's many arrangements. Bound waters may come off as it relaxes, which leaves more than 12 outer ones, and those further ones are subtracted at water's own chemical potential. The solute's conformation isn't searched again among the waters, so it may keep an inner hydrogen bond that they would really open. A free ligand, or an ion with only water's ligands, usually has the mean of two or three independent searches. Any CCSD(T) value with outer waters is ωB97M-V's, plus what CCSD(T) changes in the reaction without them, in which each proton is for this counted as H₃O⁺ less H₂O. There is none if a species has another form among the waters.", "free_energies": "All methods share the terms for nuclear motion: a rigid rotor with B3LYP-D4's unscaled harmonic vibrations, from differences of its forces, with Grimme's free-rotor entropy for modes under about 100 cm⁻¹. Small imaginary wavenumbers, which waters' nearly free turns often give, count as real. The terms include the spin's multiplicity and the symmetry number, which for a complex and its clusters is that of its donors on the nearest ideal polyhedron, halved if it's chiral and its ligand isn't. A linear complex has the whole molecule's, if that is larger. Other forms, conformers and orbital degeneracy aren't counted. Solutes are at 1 mol/L, and water is the pure liquid.", "energies": "Final energies are single points by PySCF, in the def2-TZVPD basis with density fitting, in SMD's continuum of water at 25 °C, with SMD18's radii for Br and I and at least 2 Å for each metal. Elements past Kr have def2's scalar-relativistic core potentials, and there is no other relativity, no spin–orbit coupling and no counterpoise correction. The second continuum is C-PCM, with 1.2 times the van der Waals radii (1.32 Å for H, and at least 2.4 Å for metals) and no surface tensions. The values in a vacuum are on the same structures. There most ions with two or more negative charges don't bind their last electrons, which only the basis holds in. CCSD(T) is a composite estimate of its basis limit in a vacuum, with ωB97M-V's solvation energy added: Hartree–Fock in quadruple zeta, MP2's correlation extrapolated from triple and quadruple zeta (both by PySCF), and Psi4's DLPNO-CCSD(T) less its local MP2 in triple zeta, with its normal cut-offs, but for a tight one on pairs and looser ones on triples. The bases are jun-cc-pV(n+d)Z for H, B to F and Al to Cl, cc-pwCVnZ for the d block, and aug-cc-pwCVnZ less its highest diffuse shell for the heavier p block, with core potentials from Cu on. The d block's outer cores and the heavier p block's d shells are correlated, and other cores are frozen. On 14 small reactions of ours, the local approximation was 0.014 eV (0.6% of their mean size) from canonical CCSD(T) on average, and at most 0.04 eV (3%), and bound every complex a little too weakly. ", "water": "With outer waters, a water molecule's chemical potential is the step from (H₂O)₁₂ to (H₂O)₁₃, by the means of about 16 searches of each. Without them, it's that of one molecule in the continuum, at 55.34 mol/L.", "protons": "With outer waters, the proton's chemical potential is calculated, as the step from (H₂O)₁₂ to H⁺(H₂O)₁₂. Without them it isn't calculated: its hydration free energy is −1112.5 kJ/mol, which Tissandier and colleagues derived from measurements (as given by Kelly, Cramer and Truhlar, J. Phys. Chem. B 111, 408).", "properties": "Charges, spins and Wiberg's bond orders are of ωB97M-V's orbitals in SMD, in intrinsic atomic orbitals that are built on the free atoms' Hartree–Fock orbitals. The frontier levels are that calculation's too, where the lowest empty one is often a diffuse state, and the dipole is about the centre of mass.", "tests": "Of 464 species that were searched again with twice the starts, 13 came out over 14 kJ/mol lower with outer waters, which is 2.5 powers of ten in a constant, and 13 as much higher. The largest fall was 25 kJ/mol. Of 925 searches of outer waters on ions that had several, 1 ended over 25 kJ/mol above their middle one, or the lower of two. Such a stray is left out, but wouldn't be noticed in a complex with a ligand, which nearly always has only one. In 189 reactions with no outer waters, ωB97M-V/def2-QZVPPD was 2.9 kJ/mol from the main method on average (4.2% of their free energies' mean size). In 189 reactions with no outer waters, ωB97M-V by Psi4 was 0.9 kJ/mol from the main method on average (1.3% of their free energies' mean size).", "runs": "The runs below include those on rival forms, whose warnings needn't apply to the forms that are used."}, "results": [{"model": "with 12 outer waters", "equation": "[Ru(CH₂N₅)(H₂O)₅]⁺ ⇌ [Ru(CH₂N₅)(OH)(H₂O)₄] + H⁺", "known_error": "Against 183 pKa values of complexes and oxoacids that were measured, or follow from measured constants, ωB97M-V's values with 12 outer waters were 1.6 powers of ten off on average (26% of their mean size), with a mean error of −0.3. The other methods' average misses were: PBE0-D3(BJ) 2.2, r²SCAN-D4 2.6, CCSD(T) 2.1 (on 81). Between like-charged cases that differ only in the ion or the ligand, the 1548 changes were off by 55% of their measured mean size, and 90% of the 1221 of a power of ten or more had the right sign. Within one oxidation state, the 563 changes were off by 80% of their measured mean size, and 85% of the 362 of a power of ten or more had the right sign. The check of ωB97M-V, whose marks were 2 powers of ten, 50% and 85%, was missed. For the 50 with this case's charges, the mean error was −0.1, with a standard deviation of 2.5. Too few have this ion or this ligand to give an error for those.", "scatter": "Independent searches of one solute's outer waters scatter by about 6 kJ/mol, which here is a standard deviation of about 1.4 in the value.", "pKa": {"ωB97M-V": 7.8, "PBE0-D3(BJ)": 6.7, "r²SCAN-D4": 5.0, "CCSD(T)": 7.7}, "agreement": "The 4 methods agree in sign, and span 2.8, or 36% of ωB97M-V's value. They share the structures and the model of the water, whose errors aren't in that spread."}, {"model": "with no outer waters", "equation": "[Ru(CH₂N₅)(H₂O)₅]⁺ ⇌ [Ru(CH₂N₅)(OH)(H₂O)₄] + H⁺", "known_error": "Against 184 pKa values of complexes and oxoacids that were measured, or follow from measured constants, ωB97M-V's values with no outer waters were 3.7 powers of ten off on average (61% of their mean size), with a mean error of −1.6. The other methods' average misses were: PBE0-D3(BJ) 3.7, r²SCAN-D4 3.6, LC-ωPBE-D3(BJ) 3.8, CCSD(T) 4.3 (on 98). Between like-charged cases that differ only in the ion or the ligand, the 1583 changes were off by 91% of their measured mean size, and 87% of the 1256 of a power of ten or more had the right sign. Within one oxidation state, the 564 changes were off by 118% of their measured mean size, and 85% of the 363 of a power of ten or more had the right sign. The check of ωB97M-V, whose marks were 2 powers of ten, 50% and 85%, was missed. For the 50 with this case's charges, the mean error was −2.6, with a standard deviation of 3.1. Too few have this ion or this ligand to give an error for those.", "pKa": {"ωB97M-V": 10.3, "PBE0-D3(BJ)": 12.5, "r²SCAN-D4": 10.1, "LC-ωPBE-D3(BJ)": 13.4, "CCSD(T)": 11.9}, "agreement": "The 5 methods agree in sign, and span 3.3, or 32% of ωB97M-V's value. They share the structures and the model of the water, whose errors aren't in that spread.", "in_another_continuum": {"ωB97M-V in C-PCM": 10.3}}], "free_energy's_parts_kJ_per_mol": {"ωB97M-V energy in a vacuum": 1052.3, "ωB97M-V SMD solvation": 177.2, "the protons' cited hydration": -1112.5, "B3LYP-D4 nuclear motion, with spin and symmetry": -58.3, "total with no outer waters": 58.8, "ωB97M-V change to the model with outer waters": -14.1, "total with 12 outer waters": 44.6}, "species": [{"species": "[Ru(CH₂N₅)(H₂O)₅]⁺", "spin": "singlet", "spins_tried": ["singlet"], "coordination_number": 6, "shape": "octahedral", "opposite_each_other": ["H₂O and H₂O", "H₂O and H₂O", "H₂O and ring N (like atom 2) of CH₂N₅"], "bonds_to_the_centre": [{"donor": "ring N (like atom 2) of CH₂N₅", "B3LYP-D4_lengths_Å": [1.992], "ωB97M-V_bond_orders": [0.51]}, {"donor": "H₂O", "B3LYP-D4_lengths_Å": [2.135, 2.136, 2.142, 2.145, 2.196], "ωB97M-V_bond_orders": [0.29, 0.29, 0.29, 0.29, 0.22]}], "ωB97M-V_charges_e": {"Ru": 0.88, "CH₂N₅": -0.65, "H₂O, on average": 0.15}, "most_positive_proton": {"on": "O", "ωB97M-V_charge_e": 0.435, "B3LYP-D4_bond_length_Å": 0.972}, "ωB97M-V_levels_eV": {"highest filled": -7.837, "lowest empty": 0.496}, "ωB97M-V_dipole_D": 10.75, "ωB97M-V_SMD_solvation_energy_kJ_per_mol": -356.9, "CCSD_T1_diagnostic": 0.0143, "B3LYP-D4_zero_point_energy_kJ_per_mol": 473.8, "symmetry_number": 4, "searched": {"relaxations by the learned potential": 660, "constitutions ranked by DFT": 58, "forms that DFT began to relax": 10}, "other_forms": [{"form": "[Ru(CH₂N₅)(H₂O)₅]⁺", "spin": "singlet", "shape": "octahedral", "donors": {"ring N (like atom 1) of CH₂N₅": 1, "H₂O": 5}, "free_energy_above_it_with_no_outer_waters_kJ_per_mol": {"ωB97M-V": 7.2, "PBE0-D3(BJ)": 10.4, "r²SCAN-D4": 15.7, "LC-ωPBE-D3(BJ)": 7.9}}], "B3LYP-D4_harmonic_wavenumbers_cm⁻¹": "72i 56i 35 57 71 90 119 122 129 159 163 166 175 209 245 282 283 292 339 349 357 382 390 392 396 457 500 560 564 575 631 636 673 692 718 726 754 766 779 842 1059 1096 1103 1207 1228 1303 1471 1540 1583 1587 1588 1595 1601 1614 3482 3548 3617 3650 3726 3728 3742 3769 3775 3795 3797 3813", "B3LYP-D4_atoms_Å": "Ru 0.000 0.000 0.000; N -0.942 -0.340 5.215; C -0.258 -0.356 4.021; N -0.835 -0.186 2.820; N 0.206 -0.206 1.970; N 1.334 -0.377 2.602; N 1.077 -0.475 3.915; H -0.461 -0.798 5.985; H -1.923 -0.601 5.151; O 0.137 2.127 0.122; O 2.137 -0.075 -0.169; O -0.297 0.222 -2.164; O -2.104 0.152 0.370; O -0.122 -2.116 -0.262; H -0.447 2.517 0.794; H 1.029 2.440 0.352; H 2.462 -0.260 0.735; H 2.476 -0.799 -0.722; H 0.257 -0.362 -2.707; H -0.108 1.119 -2.488; H -2.161 0.015 1.344; H -2.641 -0.553 -0.030; H 0.194 -2.623 0.506; H -1.029 -2.431 -0.415", "forms_compared_with_outer_waters": {"about": "Each is from its own search, and as DFT left it. Their free energies are by ωB97M-V and the learned potential's vibrations, and are unsure by about 10 kJ/mol. ", "forms": [{"form": "[Ru(CH₂N₅)(H₂O)₅]⁺", "spin": "singlet", "shape": "octahedral", "donors": {"ring N (like atom 2) of CH₂N₅": 1, "H₂O": 5}, "free_energy_kJ_per_mol": 0}, {"form": "[Ru(CH₂N₅)(H₂O)₅]⁺", "spin": "singlet", "shape": "octahedral", "donors": {"ring N (like atom 1) of CH₂N₅": 1, "H₂O": 5}, "free_energy_kJ_per_mol": 9}]}, "its_clusters_with_outer_waters": [{"hydrogen_bonds_given_to_the_outer_waters": 9, "hydrogen_bonds_taken_from_them": 8, "ωB97M-V_charge_on_them_e": 0.18, "B3LYP-D4_bonds_to_the_centre_Å": {"ring N (like atom 2) of CH₂N₅": [2.014], "H₂O": [2.148, 2.149, 2.15, 2.155, 2.201]}, "ωB97M-V_chemical_potential_less_that_with_no_outer_waters_kJ_per_mol": -23.6}], "the_first_cluster's_B3LYP-D4_atoms_Å": "Ru 0.000 0.000 0.000; N -0.950 1.239 5.101; C -0.361 0.660 4.008; N -0.739 0.882 2.740; N 0.141 0.180 2.001; N 0.994 -0.431 2.777; N 0.709 -0.147 4.055; H -0.784 0.765 5.985; H -1.916 1.530 4.973; O -0.073 2.126 -0.301; O 2.132 0.062 -0.311; O -0.236 -0.239 -2.175; O -2.136 -0.044 0.219; O -0.025 -2.140 0.200; H -0.685 2.593 0.341; H 0.828 2.523 -0.175; H 2.662 -0.464 0.342; H 2.358 -0.291 -1.209; H 0.646 -0.400 -2.589; H -0.589 0.588 -2.584; H -2.417 0.677 0.807; H -2.391 -0.875 0.711; H 0.838 -2.606 0.345; H -0.386 -2.536 -0.634; O 1.861 -3.557 -2.374; H 0.884 -3.493 -2.403; H 2.073 -3.610 -1.416; O 2.306 -0.942 -2.793; H 2.242 -1.935 -2.729; H 2.918 -0.736 -3.515; O 2.196 -1.230 6.131; H 1.671 -0.818 5.393; H 2.911 -0.599 6.305; O -2.355 -2.287 1.634; H -2.922 -3.006 1.318; H -1.461 -2.480 1.271; O -1.717 3.169 1.490; H -1.526 2.379 2.056; H -2.626 3.040 1.128; O 2.526 2.749 0.049; H 2.970 3.182 -0.695; H 2.613 1.782 -0.119; O 2.306 -3.515 0.397; H 2.273 -4.314 0.945; H 2.833 -2.851 0.908; O -3.611 1.188 -1.840; H -3.159 0.566 -1.235; H -2.867 1.635 -2.297; O 3.274 -1.366 1.666; H 2.486 -1.074 2.215; H 4.074 -1.098 2.141; O -4.206 2.792 0.337; H -4.632 3.619 0.064; H -4.051 2.289 -0.501; O -1.195 2.231 -2.768; H -0.852 2.854 -3.426; H -0.741 2.434 -1.915; O -0.900 -2.885 -2.248; H -1.788 -3.226 -2.435; H -0.916 -1.922 -2.448"}, {"species": "[Ru(CH₂N₅)(OH)(H₂O)₄]", "spin": "singlet", "spins_tried": ["singlet"], "coordination_number": 6, "shape": "octahedral", "opposite_each_other": ["H₂O and H₂O", "H₂O and OH", "H₂O and ring N (like atom 2) of CH₂N₅"], "bonds_to_the_centre": [{"donor": "ring N (like atom 2) of CH₂N₅", "B3LYP-D4_lengths_Å": [1.983], "ωB97M-V_bond_orders": [0.51]}, {"donor": "OH", "B3LYP-D4_lengths_Å": [2.065], "ωB97M-V_bond_orders": [0.46]}, {"donor": "H₂O", "B3LYP-D4_lengths_Å": [2.156, 2.158, 2.211, 2.212], "ωB97M-V_bond_orders": [0.28, 0.28, 0.21, 0.22]}], "ωB97M-V_charges_e": {"Ru": 0.85, "CH₂N₅": -0.67, "H₂O, on average": 0.13, "OH": -0.69}, "most_positive_proton": {"on": "O", "ωB97M-V_charge_e": 0.43, "B3LYP-D4_bond_length_Å": 0.971}, "ωB97M-V_levels_eV": {"highest filled": -7.224, "lowest empty": 0.614}, "ωB97M-V_dipole_D": 10.36, "ωB97M-V_SMD_solvation_energy_kJ_per_mol": -179.7, "CCSD_T1_diagnostic": 0.0158, "B3LYP-D4_zero_point_energy_kJ_per_mol": 437.4, "symmetry_number": 1, "searched": {"relaxations by the learned potential": 220, "constitutions ranked by DFT": 22, "forms that DFT began to relax": 9}, "other_forms": [{"form": "[Ru(CH₂N₅)(OH)(H₂O)₄]", "spin": "singlet", "shape": "octahedral", "donors": {"ring N (like atom 1) of CH₂N₅": 1, "OH": 1, "H₂O": 4}, "free_energy_above_it_with_no_outer_waters_kJ_per_mol": {"ωB97M-V": 0.4, "PBE0-D3(BJ)": 4.1, "r²SCAN-D4": 10.1, "LC-ωPBE-D3(BJ)": 1.0}}], "B3LYP-D4_harmonic_wavenumbers_cm⁻¹": "33 56 59 70 76 106 112 118 128 155 164 170 175 210 245 270 279 290 325 336 339 366 370 374 459 467 499 506 582 610 620 633 662 722 740 759 778 798 844 1058 1096 1099 1198 1216 1293 1474 1538 1588 1590 1592 1594 1612 3461 3547 3598 3647 3740 3749 3756 3759 3789 3813 3820", "B3LYP-D4_atoms_Å": "Ru 0.000 0.000 0.000; N 1.745 2.421 4.389; C 0.873 1.897 3.459; N 1.260 1.243 2.352; N 0.101 0.981 1.720; N -0.918 1.445 2.392; N -0.461 2.036 3.511; H 2.644 1.949 4.442; H 1.334 2.581 5.306; O -0.066 -1.089 -1.923; O 0.204 1.712 -1.135; O 2.141 -0.203 0.150; O -0.243 -1.904 1.101; O -2.139 0.279 0.041; H 0.011 -0.475 -2.673; H -0.899 -1.564 -2.077; H 0.545 2.433 -0.586; H 2.602 0.284 -0.554; H 2.320 0.304 0.976; H -1.074 -2.361 0.899; H 0.452 -2.552 0.902; H -2.431 0.887 -0.661; H -2.290 0.767 0.876", "forms_compared_with_outer_waters": {"about": "Each is from its own search, and as DFT left it. Their free energies are by ωB97M-V and the learned potential's vibrations, and are unsure by about 10 kJ/mol. ", "forms": [{"form": "[Ru(CH₂N₅)(OH)(H₂O)₄]", "spin": "singlet", "shape": "octahedral", "donors": {"ring N (like atom 2) of CH₂N₅": 1, "H₂O": 4, "OH": 1}, "free_energy_kJ_per_mol": 0}, {"form": "[Ru(CH₂N₅)(OH)(H₂O)₄]", "spin": "singlet", "shape": "octahedral", "donors": {"ring N (like atom 1) of CH₂N₅": 1, "OH": 1, "H₂O": 4}, "free_energy_kJ_per_mol": 5}]}, "its_clusters_with_outer_waters": [{"hydrogen_bonds_given_to_the_outer_waters": 7, "hydrogen_bonds_taken_from_them": 9, "ωB97M-V_charge_on_them_e": -0.14, "B3LYP-D4_bonds_to_the_centre_Å": {"ring N (like atom 2) of CH₂N₅": [2.0], "OH": [2.111], "H₂O": [2.155, 2.163, 2.174, 2.198]}, "ωB97M-V_chemical_potential_less_that_with_no_outer_waters_kJ_per_mol": -44.8}], "the_first_cluster's_B3LYP-D4_atoms_Å": "Ru 0.000 0.000 0.000; N 0.963 2.048 4.805; C 0.251 1.510 3.749; N 0.803 1.142 2.585; N -0.251 0.746 1.839; N -1.360 0.877 2.511; N -1.078 1.357 3.736; H 1.933 1.736 4.844; H 0.501 1.932 5.707; O 0.411 -0.878 -1.973; O 0.248 1.931 -0.815; O 2.103 -0.053 0.465; O -0.255 -2.017 0.768; O -2.095 0.073 -0.536; H 0.773 -0.178 -2.566; H -0.410 -1.206 -2.399; H 0.773 2.479 -0.214; H 2.702 0.359 -0.219; H 2.173 0.486 1.281; H -0.572 -2.047 1.703; H -0.875 -2.593 0.256; H -2.319 1.015 -0.765; H -2.714 -0.188 0.204; O 1.502 1.402 -2.968; H 1.303 1.991 -3.709; H 0.987 1.745 -2.147; O 2.407 -2.732 1.141; H 1.442 -2.772 0.965; H 2.601 -1.821 0.835; O 1.830 -1.630 3.656; H 1.705 -0.712 3.357; H 2.127 -2.096 2.839; O -2.168 -1.715 -2.527; H -2.333 -0.986 -1.875; H -2.796 -1.591 -3.255; O -2.203 2.690 -1.066; H -2.370 2.931 -1.989; H -1.202 2.520 -1.001; O -2.276 -0.707 5.208; H -1.958 0.147 4.827; H -3.227 -0.724 5.020; O 1.002 4.890 4.278; H 1.866 5.229 4.554; H 1.033 3.929 4.494; O 3.693 0.884 -1.477; H 3.010 1.162 -2.139; H 4.177 1.693 -1.253; O -3.584 -0.506 1.595; H -2.855 -0.038 2.076; H -3.461 -1.466 1.782; O -0.844 -2.360 3.443; H -1.364 -1.772 4.039; H 0.102 -2.160 3.640; O -3.161 -3.250 1.974; H -2.346 -3.160 2.505; H -2.839 -3.453 1.071; O -2.015 -3.598 -0.582; H -1.652 -4.441 -0.894; H -2.163 -3.046 -1.388"}], "run_times": ["a search by a learned potential (OrbMol-v2, with a cheap continuum), with single points by B3LYP-D4 in C-PCM water in PySCF (24 atoms): 411 s on 16 vCPUs (AMD EPYC).", "relaxation of the likeliest forms by B3LYP-D4 in C-PCM water, in PySCF, 3 runs (23 to 24 atoms): 138 to 1,524 s each on 8 vCPUs (AMD EPYC, Intel Xeon).", "a search by a learned potential (OrbMol-v2, with a cheap continuum), with single points and forces by B3LYP-D4 in C-PCM water in PySCF, 3 runs (23 to 24 atoms): 502 to 601 s each on 16 vCPUs (AMD EPYC, Intel Xeon).", "a search by a learned potential (OrbMol-v2, with a cheap continuum), with single points by B3LYP-D4 in C-PCM water in PySCF (3 atoms): 18 s on 8 vCPUs (AMD EPYC).", "relaxation of the likeliest forms by B3LYP-D4 in C-PCM water, in PySCF (3 atoms): 17 s on 4 vCPUs (AMD EPYC).", "vibrations by B3LYP-D4 in C-PCM water, in PySCF (3 atoms): 5 s on 4 vCPUs (AMD EPYC).", "def2-TZVPD single points in PySCF, in four functionals in SMD water, and in ωB97M-V also in C-PCM and a vacuum, 10 runs (3 to 24 atoms): 11 to 1,393 s each on 4 vCPUs (AMD EPYC, Intel Xeon).", "vibrations by B3LYP-D4 in C-PCM water, in PySCF, 4 runs (23 to 24 atoms): 737 to 813 s each on 16 vCPUs (AMD EPYC, Intel Xeon).", "a search of outer waters by a learned potential (OrbMol-v2, with a cheap continuum), 4 runs (59 to 60 atoms): 1,342 to 1,732 s each on 32 vCPUs (AMD EPYC).", "relaxation with outer waters by B3LYP-D4 in C-PCM water, in PySCF, 4 runs (59 to 60 atoms): 915 to 1,488 s each on 16 vCPUs (AMD EPYC).", "def2-TZVPD single points in PySCF, in three functionals in SMD water, 4 runs (59 to 60 atoms): 1,169 to 1,290 s each on 32 vCPUs (AMD EPYC).", "vibrations with outer waters by B3LYP-D4 in C-PCM water, in PySCF, 6 runs (59 to 60 atoms): 2,206 to 2,946 s each on 32 vCPUs (AMD EPYC, Intel Xeon)."]}